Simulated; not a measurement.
{"formula": "TaS2", "space_group": "R-3m", "property": "relaxed structure and formation energy", "method": {"name": "r²SCAN+rVV10", "program": "dft", "known_error": "On layered crystals in our tests, it missed measured formation enthalpies by 0.08 eV per atom and volumes by 1.9% on average. Its competing phases and elements may have used one too. Put on one zero, their energies agreed within 0.13 meV per atom in nine of ten, but about one magnetic run in fifty ended in another state."}, "notes": ["A learned potential took the relaxation's first steps, and DFT finished it. No distortion of lower symmetry was looked for, except any that an order of spins or orbitals brings, so the crystal may be unstable against one.", "The values with spin–orbit coupling rest on a further run, with no atom moved. All the others leave it out.", "The hull is built from a list of measured and predicted phases of these elements, in the same method. Most of those were relaxed by a learned potential and then loosely by DFT, which in a few left the potential's cell as it was.", "In our tests the cohesive energies of 22 transition metals missed by 0.4 eV per atom on average, and a compound carries its elements' errors in proportion.", "The states at the Fermi level are averaged over about 0.1 eV.", "A label such as S1 counts that element's sites, in the structure's order.", "The formation energy is relative to bcc Ta and orthorhombic S₈."], "structure": {"cell": {"a": 3.365, "c": 36.176}, "sites": [["Ta", "6c", 0, 0, 0.0824], ["S", "6c", 0, 0, 0.2089], ["S", "6c", 0, 0, 0.3738]], "relaxed_in": "r²SCAN+rVV10", "before_relaxation": {"source": "a calculated one from the Materials Project", "space_group": "R-3m", "cell": {"a": 3.382, "c": 37.907}, "sites": [["Ta", "6c", 0, 0, 0.0829], ["S", "6c", 0, 0, 0.2104], ["S", "6c", 0, 0, 0.3763]]}}, "values": {"formation_energy_eV_per_atom": -1.183, "energy_above_hull_meV_per_atom": 26, "cohesive_energy_eV_per_atom": 6.01, "band_gap_eV": 0.0, "states_at_fermi_level_per_eV_per_atom": 0.48, "unenhanced_sommerfeld_coefficient_mJ_per_K2_per_mol_of_atoms": 1.14, "density_g_per_cm3": 6.88, "volume_Å3_per_atom": 19.7, "magnetic_order": "none", "formation_energy_with_spin_orbit_eV_per_atom": -1.177, "band_gap_with_spin_orbit_eV": 0.0, "states_at_fermi_level_with_spin_orbit_per_eV_per_atom": 0.51, "dimensions_of_bonding": 2, "is_polar": false, "nearest_neighbours_Å": {"Ta–S": 2.47}, "neighbours": {"Ta": "6 S at 2.47 Å [TaS₆ octahedron, angles 86 to 94°]", "S1": "3 Ta at 2.47 Å", "S2": "3 Ta at 2.47 Å"}, "shortest_distances_of_other_pairs_Å": {"Ta–Ta": 3.36}, "lowest_mixture_of_other_formulas": [{"formula": "Ta27S50", "space_group": "P1", "share_of_atoms": 0.828, "formation_energy_eV_per_atom": -1.245, "structure_is_from": "the Materials Project"}, {"formula": "TaS3", "space_group": "P2_1/m", "share_of_atoms": 0.172, "formation_energy_eV_per_atom": -0.964, "structure_is_from": "the Materials Project"}], "energy_above_that_mixture_meV_per_atom": 14}, "measured": ["Measured on TaS2 (1T, P-3m1): Sommerfeld coefficient 0.9 mJ/(K²·mol of atoms) (quenched with excess S; low-temperature points deviate upward, low-temperature heat capacity).", "Measured on TaS2 (1T, P-3m1): Sommerfeld coefficient 0.467 mJ/(K²·mol of atoms) (powder, quenched; linear fit, large low-T deviation, may include impurity contribution, low-temperature heat capacity).", "Measured on TaS2 (1T, P-3m1): Sommerfeld coefficient 0.467 mJ/(K²·mol of atoms) (quenched; linear fit, low-temperature points deviate upward, low-temperature heat capacity).", "Measured on TaS2 (phase not stated): cohesive energy 5.87 eV per atom.", "Measured on TaS2 (phase not stated): density 6.86 g/cm³.", "Measured on TaS2 (β, hexagonal): density 7.05 g/cm³.", "Measured on TaS2 (hexagonal): formation enthalpy -354 kJ/mol (298 K).", "Measured on TaS2 (hexagonal): formation enthalpy -354 kJ/mol, or -1.223 eV/atom (298 K).", "Measured on TaS2 (phase not stated): formation enthalpy -354 kJ/mol (298.15 K).", "Measured on TaS2 (Fmm2): volume 35.06 Å³/atom (diffraction)."], "notes_on_the_results": {"notes": ["Through its 6 S, Ta shares edges with 6 Ta.", "The strongest bonds, judged by their lengths, form layers, and the shortest contact between those is S–S at 3.51 Å.", "The crystal lies 26 meV per atom above another structure of this formula, a measured one (COD 9007815) in space group P6_3/mmc. That structure has a formation energy of −1.209 eV per atom and 19.5 Å³ per atom, and is listed with 6 atoms in its primitive cell. On its own mesh of k-points, that structure's gap is zero in r²SCAN+rVV10 (a full calculation may find another magnetic order, and a gap that differs by about 1 eV).", "No lower state came from starting with parallel or opposed spins."]}, "run_times": {"relaxation_and_ground_state": ["The learned potential PET-MAD, first guess at the structure, which DFT may not use (6 atoms): 16 s on 4 vCPUs (Intel Xeon).", "r²SCAN+rVV10 single point, 7 runs (6 atoms): from 5 s (432 k-points, light settings) to 10 s (432 k-points, spin-polarised, light settings) on 4 vCPUs (AMD EPYC), summing to 53 s.", "r²SCAN+rVV10 single point, 5 runs (12 atoms, spin-polarised, light settings): from 6 s to 16 s (both of those: 256 k-points) on 16 vCPUs (AMD EPYC), summing to 43 s.", "r²SCAN+rVV10 relaxation, 2 runs (6 atoms): 6 s (361 k-points, 7 steps) and 12 s (1,024 k-points, 6 steps) on 16 vCPUs (AMD EPYC).", "r²SCAN+rVV10 single point with band energies (6 atoms, 432 k-points, bands at 208 k-points): 8 s on 16 vCPUs (AMD EPYC).", "r²SCAN+rVV10 single point with density of states (6 atoms, 196 k-points, 1,568-point k-mesh for the density of states): 9 s on 4 vCPUs (AMD EPYC).", "r²SCAN+rVV10+SOC single point with density of states (6 atoms, 196 k-points, 1,568-point k-mesh for the density of states): 9 s on 16 vCPUs (AMD EPYC).", "Together these used 26 vCPU-minutes."]}}